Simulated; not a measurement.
{"formula": "Sr2IrAu3Ga4", "space_group": "P-4m2", "property": "orbital make-up of the electronic states", "method": {"name": "r²SCAN, with Löwdin's projections of the states", "program": "our DFT code", "known_error": "In our tests on 61 crystals, our DFT code and VASP agreed within 0.05 eV on a centre and 1 point on a share nine times in ten, but another choice of orbitals often changes a share by 10 to 60% of itself, and typically moves a centre by 0.1 eV, or by 0.3 for an early metal's d and 0.7 for a metal's p."}, "notes": ["Our DFT code projects the states on free atoms' orbitals, made orthogonal by Löwdin's method, and our own script averages over energy, so counts and shares are approximate.", "A shell's centre is the mean energy of the middle 80% of its filled states, over all its element's atoms, and its marks are the means around their 10% and 90% points. Its count includes its share of the bonds, so a formally empty shell has one too.", "Energies are from the Fermi level, and states are counted down to −12 eV, or −17 for Ga 4s and Ga 4p. A shell may have gaps between its marks, so its centre is a mean and needn't be a level. Weight in a distant band can pull a mark far out, and the centre too.", "Densities of states are of both spins, and are converged to about 5%, except beside narrow peaks and in dips. Those at the Fermi level are averaged over about 0.1 eV, so beside a steep edge they take in its tail.", "The rest of the states lies in shells that aren't named, such as most elements' outer s, or in no orbital, as between the atoms. Most metals' empty p shells aren't projected on, so their neighbours' counts and shares take in part of that weight.", "The empty d shell of Sr is projected on for the shares, and not for the counts.", "The d shell of Sr is wide enough to take in part of the neighbours' states, so its weight at the Fermi level can be too high.", "These states are calculated without spin–orbit coupling, which would split Au 5d and Ir 5d."], "values": {"filled_shells": {"Ir 5d": {"electrons_per_atom": 8.2, "centre_eV": -2.49, "lower_mark_eV": -4.5, "upper_mark_eV": -1.2}, "Au 5d": {"electrons_per_atom": 9.6, "centre_eV": -5.25, "lower_mark_eV": -6.3, "upper_mark_eV": -3.9}, "Ga 4s": {"electrons_per_atom": 1.4, "centre_eV": -6.49, "lower_mark_eV": -9.1, "upper_mark_eV": -1.6}, "Ga 4p": {"electrons_per_atom": 2.4, "centre_eV": -3.16, "lower_mark_eV": -6.8, "upper_mark_eV": -0.4}}, "states_at_the_fermi_level_per_eV_per_atom": 0.46, "mean_states_per_eV_per_atom_in_ranges_from_the_fermi_level": {"−1.5 to 0 eV": 0.42, "−0.3 to 0 eV": 0.45, "0 to 0.3 eV": 0.43, "0 to 1.5 eV": 0.4}, "shares_at_the_fermi_level_percent": {"Ga 4p": 41, "Sr 4d": 19, "Ir 5d": 18, "Au 5d": 8, "Ga 4s": 4, "the rest": 10}, "states_at_the_fermi_level_per_eV_per_atom_of_its_element": {"Sr 4d": 0.43, "Ir 5d": 0.83, "Au 5d": 0.12, "Ga 4s": 0.042, "Ga 4p": 0.47}}, "structure": {"cell": {"a": 4.321, "c": 10.992}, "sites": [["Sr", "2g", 0, 0.5, 0.2475], ["Ir", "1a", 0, 0, 0], ["Au", "1b", 0.5, 0.5, 0], ["Au", "2g", 0, 0.5, 0.638], ["Ga", "1c", 0.5, 0.5, 0.5], ["Ga", "1d", 0, 0, 0.5], ["Ga", "2g", 0, 0.5, 0.8764]], "relaxed_in": "r²SCAN", "starting_structure": "a calculated one from the Alexandria database"}, "ground_state": {"method": "r²SCAN", "program": "our DFT code", "energy_above_hull_meV_per_atom": 36, "magnetic_order": "none"}, "notes_on_the_results": {"notes": ["Within 1.5 eV of the Fermi level the density of states, per eV and atom and averaged over about 0.1 eV, is highest (0.50) at −0.35 eV. Within 1.5 eV of the Fermi level it is lowest (0.33) at the upper end of that range."]}, "run_times": {"this_property": ["Our DFT code, r²SCAN single point with density of states, 2 runs (10 atoms, 256 k-points, 1,350-point k-mesh for the density of states): 32 to 36 s each on 16 vCPUs (AMD EPYC).", "Of these, the runs added for the analysis of the shells (methods run: r²SCAN) used 9.6 vCPU-minutes.", "Of these, the runs added for the analysis of the Fermi level (methods run: r²SCAN) used 8.5 vCPU-minutes.", "A calculation may also rest on runs that weren't added for it."]}}